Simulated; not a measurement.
{"formula": "In2Mo3O12", "space_group": "Pbcn", "property": "dielectric response", "method": {"name": "r²SCAN perturbation theory, at 0 K", "program": "dft", "known_error": "In our tests against measurements, in r²SCAN, electronic permittivities under 5, in transition metals' compounds, were typically 10% off (4 crystals), and static ones under 20 were 4% off (85, mostly measured at room temperature)."}, "notes": ["The indices and the reflectance, at normal incidence, hold well below the gap and above the vibrations, and the polarisability is by Clausius and Mossotti's relation. A single permittivity is a mean over directions, and the single index and the reflectance follow from the mean electronic permittivity. The principal indices are listed lowest first, and the birefringence is their spread.", "Tensors have x along a and y in the plane of a and b, and a Born tensor is that of the atom at its site's listed position, with a row for each direction of the field. An element's sites are numbered in the structure's order.", "The listed frequencies are harmonic, at Γ and transverse, with each degenerate set given once, and a negative one is imaginary. Stability away from Γ wasn't calculated.", "The remaining notes are on the crystal's structure and ground state.", "In a wide-gap oxide of Ti, V, Nb, Ta, Mo or W, the gap in r²SCAN is typically 0 to 15% below the measured edge of absorption, by our tests."], "caution": "Some of these results are doubtful; see the notes after them.", "structure": {"cell": {"a": 13.344, "b": 9.674, "c": 9.767}, "sites": [["In", "8d", 0.1193, 0.2492, 0.0373], ["Mo", "4c", 0, 0.9751, 0.25], ["Mo", "8d", 0.1456, 0.3998, 0.3789], ["O", "8d", 0.028, 0.3271, 0.4162], ["O", "8d", 0.0564, 0.1285, 0.8763], ["O", "8d", 0.0926, 0.0811, 0.1754], ["O", "8d", 0.141, 0.4198, 0.9033], ["O", "8d", 0.1755, 0.3666, 0.206], ["O", "8d", 0.2363, 0.3264, 0.4879]], "relaxed_in": "r²SCAN", "starting_structure": "a calculated one from the Materials Cloud three-dimensional crystals database, as copied in the data set Massive Atomic Diversity"}, "values": {"static_permittivity": 6.35, "electronic_permittivity": 2.96, "ionic_permittivity": 3.39, "refractive_index": 1.72, "principal_refractive_indices": [1.704, 1.727, 1.731], "birefringence": 0.027, "reflectance_below_the_gap": 0.07, "electronic_polarisability_Å3_per_formula_unit": 29.7, "static_permittivity_tensor": [[5.89, 0, 0], [0, 6.49, 0], [0, 0, 6.66]], "electronic_permittivity_tensor": [[2.9, 0, 0], [0, 3.0, 0], [0, 0, 2.98]], "born_charges_e": [{"site": "In", "mean": 4.45, "tensor": [[4.31, 0.03, -0.51], [-0.1, 4.55, -0.19], [-0.17, 0.54, 4.48]]}, {"site": "Mo1", "mean": 3.84, "tensor": [[3.29, 0, 0.25], [0, 4.16, 0], [-0.03, 0, 4.08]]}, {"site": "Mo2", "mean": 3.94, "tensor": [[4.04, -0.17, 0.71], [0.02, 3.91, 0.23], [0.03, 0.43, 3.88]]}, {"site": "O1", "mean": -1.64, "tensor": [[-2.91, -0.96, 0.49], [-1.02, -1.19, 0.17], [0.36, 0.17, -0.81]]}, {"site": "O2", "mean": -1.76, "tensor": [[-1.19, -0.65, -0.77], [-0.78, -1.77, -1.34], [-0.93, -1.34, -2.33]]}, {"site": "O3", "mean": -1.63, "tensor": [[-1.52, -0.88, 0.65], [-1.05, -1.96, 0.85], [0.8, 0.89, -1.42]]}, {"site": "O4", "mean": -1.76, "tensor": [[-0.75, -0.29, 0.15], [-0.17, -3.54, 0.85], [0.08, 0.85, -0.98]]}, {"site": "O5", "mean": -1.68, "tensor": [[-0.79, -0.12, -0.03], [0.02, -0.92, -0.7], [0.2, -0.81, -3.34]]}, {"site": "O6", "mean": -1.84, "tensor": [[-2.85, 1.1, -1.43], [0.88, -1.15, 0.54], [-1.18, 0.64, -1.53]]}], "infrared_active_frequencies_cm-1": [47, 56, 62, 75, 77, 79, 87, 87, 97, 99, 105, 117, 121, 138, 141, 146, 151, 156, 159, 161, 169, 170, 179, 187, 188, 190, 204, 205, 216, 218, 229, 253, 254, 257, 277, 284, 285, 295, 296, 296, 307, 311, 315, 322, 323, 331, 336, 338, 345, 346, 356, 380, 385, 395, 400, 401, 812, 816, 826, 829, 862, 862, 867, 867, 871, 873, 879, 968, 975, 981, 983, 990, 1007, 1008], "permittivity_that_each_adds": [0.01, 0.2, 0.01, 0.01, 0.0, 0.01, 0.0, 0.01, 0.0, 0.13, 0.12, 0.08, 0.21, 0.05, 0.0, 0.07, 0.07, 0.0, 0.05, 0.01, 0.06, 0.0, 0.01, 0.01, 0.24, 0.06, 0.17, 0.01, 0.06, 0.02, 0.35, 0.0, 0.11, 0.12, 0.03, 0.02, 0.01, 0.0, 0.01, 0.01, 0.01, 0.0, 0.04, 0.04, 0.01, 0.0, 0.0, 0.01, 0.0, 0.02, 0.0, 0.02, 0.01, 0.0, 0.03, 0.0, 0.0, 0.0, 0.0, 0.06, 0.07, 0.09, 0.0, 0.19, 0.2, 0.01, 0.16, 0.0, 0.0, 0.0, 0.0, 0.01, 0.0, 0.0], "other_optical_frequencies_cm-1": [-9, 39, 43, 46, 51, 52, 53, 59, 61, 64, 68, 73, 75, 80, 81, 83, 84, 90, 93, 96, 96, 99, 100, 104, 107, 108, 109, 122, 123, 130, 130, 132, 145, 146, 151, 155, 156, 165, 167, 177, 183, 184, 190, 194, 194, 198, 206, 207, 211, 212, 215, 226, 228, 229, 251, 253, 253, 255, 255, 273, 292, 295, 296, 298, 299, 303, 308, 309, 310, 314, 316, 316, 319, 321, 323, 325, 328, 329, 330, 332, 332, 333, 343, 345, 349, 352, 353, 358, 359, 360, 364, 367, 382, 391, 393, 397, 403, 814, 814, 816, 825, 827, 829, 837, 855, 856, 864, 869, 869, 873, 877, 878, 882, 884, 887, 960, 960, 963, 979, 981, 982, 984, 997, 997, 1000, 1003, 1005], "highest_polar_longitudinal_frequency_cm-1": 1009}, "ground_state": {"method": "r²SCAN", "program": "dft", "energy_above_hull_meV_per_atom": 0, "magnetic_order": "none"}, "notes_on_the_results": {"notes": ["Of the 3.39 that the ions add to the mean permittivity, 0.35 comes from the vibration at 229 cm⁻¹ (kinetic energy 47% O, 42% In and 11% Mo).", "The lowest optical vibration's kinetic energy is 91% O, and the highest one's 85% O and 14% Mo.", "The lowest frequency is too near zero to tell whether the crystal would distort, since for such a vibration a real one under 31 cm⁻¹ can't be told from an imaginary one.", "By site, the lowest vibration's kinetic energy is 24% O4, 17% O6, 17% O1, 17% O2 and 12% O3.", "The structure's symmetry forbids piezoelectricity."]}, "run_times": {"this_property": ["r²SCAN DFPT Γ-point phonons, permittivity and Born charges with their ground state (68 atoms, 8 k-points, further k-points of its own for the field's response): 5.7 min on 16 vCPUs (AMD EPYC)."]}}